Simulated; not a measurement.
{"formula": "C14H16CuN6S2", "space_group": "Cmc2_1", "property": "surface energy and band edges", "of": {"face": "(1 1 0)", "termination": "H, with H (out of H2S) at 0.25 Å, C at 0.75 Å, 2 H at 1.40 Å, N at 1.51 Å, HS (out of H2S) at 1.76 Å and 2 C at 2.28 Å beneath it as cut"}, "method": {"name": "r²SCAN+rVV10 on a slab, with HSE06 for the band edges that are marked so", "program": "dft", "known_error": "Magnets with a gap are untested, and on ten faces of other crystals ionisation energies were on average 0.8 eV too low in r²SCAN and 0.4 eV off in HSE06, and up to 1.7 and 1.1 too low."}, "notes": ["The slab was started in the crystal's magnetic order, and no other was tried at the face.", "Layers, chains or molecules can stay where the learned potential left them, with forces under the limit, so the outer atoms' moves are unsure.", "The moments are sizes, for each element's outermost atoms, however deep those lie. Each is within a sphere whose radius is about 0.4 of its atom's shortest bond, so a change in that bond at the face changes the value by that alone.", "The cut isn't flat, but goes round some atoms.", "The cut breaks only hydrogen bonds, 2.7 H···S (2.53 Å) per nm², for the two new faces together.", "The slab's atoms weren't shaken in DFT, so any distortion that orders the orbitals at the face may have been missed. In our tests with a U on six faces whose ions have a choice of orbitals, shaking lowered two surface energies, by 12 and 23%.", "The slab is bare and stoichiometric. A learned potential (PET-OMat) chose its cut and starting positions, from which r²SCAN+rVV10 relaxed it, with its middle held. A reconstruction may have been missed.", "The remaining notes are on the crystal's structure and ground state.", "Without a U, the gap in r²SCAN+rVV10 of a compound with moments on an open d shell can be several times too narrow.", "r²SCAN+rVV10 can choose the wrong magnetic order, or give one to a crystal that really has none."], "caution": "The crystal's structure or ground state is in some doubt; see the notes after the results.", "values": {"surface_energy_J_per_m2": 0.15, "ionisation_energy_eV": 5.19, "electron_affinity_eV": 3.79, "ionisation_energy_hse06_eV": 5.85, "electron_affinity_hse06_eV": 2.7, "gap_at_face_eV": 1.4, "tensile_surface_stress_averaged_over_directions_N_per_m": -0.1, "outer_atoms_move_out_from_slab_middle_A": {"H": -0.01}, "moment_within_spheres_of_topmost_atoms_μB": {"Cu": 0.66}, "their_moment_within_spheres_in_the_crystal_μB": {"Cu": 0.65}}, "structure": {"cell": {"a": 17.821, "b": 14.154, "c": 6.515}, "sites": [["Cu", "4a", 0, 0.1286, 0.0018], ["C", "4a", 0, 0.0816, 0.4944], ["C", "4a", 0, 0.3297, 0.8147], ["C", "8b", 0.12, 0.3597, 0.2045], ["C", "8b", 0.1449, 0.1603, 0.8036], ["C", "8b", 0.157, 0.0864, 0.1169], ["C", "8b", 0.2211, 0.1578, 0.7696], ["C", "8b", 0.2337, 0.083, 0.0989], ["C", "8b", 0.2314, 0.3826, 0.419], ["N", "4a", 0, -0.006, 0.0701], ["N", "4a", 0, 0.258, 0.9049], ["N", "8b", 0.1121, 0.1244, 0.9722], ["N", "8b", 0.1571, 0.3905, 0.3899], ["H", "8b", 0.0605, 0.3737, 0.2212], ["H", "8b", 0.1078, 0.1917, 0.6909], ["H", "8b", 0.1275, 0.2842, 0.1771], ["H", "8b", 0.1238, 0.413, 0.5064], ["H", "8b", 0.1289, 0.0577, 0.2508], ["H", "8b", 0.1404, 0.3988, 0.0702], ["H", "8b", 0.2329, 0.4482, 0.7204], ["H", "8b", 0.2432, 0.1868, 0.6283], ["S", "4a", 0, 0.186, 0.3944], ["S", "4a", 0, 0.4294, 0.6918]], "relaxed_in": "r²SCAN+rVV10", "starting_structure": "a measured one from the Crystallography Open Database", "slab": {"atoms": 156, "thickness_A": 22.2, "surface_cell": {"a": 6.51, "b": 11.38, "gamma": 90.0}}}, "ground_state": {"method": "r²SCAN+rVV10", "program": "dft", "energy_above_hull_meV_per_atom": 197, "magnetic_order": "ferromagnetic", "kind_of_order_is_decided_in_this_method": false}, "notes_on_the_results": {"notes": ["The remaining notes are on the crystal's structure and ground state.", "The magnetic order is undecided, since the lowest states are too close to rank with confidence."]}, "run_times": {"this_property": ["The learned potential PET-OMat, first guess at the structure, which DFT may not use (78 atoms): 51 s on 4 vCPUs (AMD EPYC).", "The learned potential PET-OMat, screening and relaxations of candidate slabs, 7 runs: from 12 s (at most 96 atoms) to 14 min (at most 200 atoms, 1 face) on 16 vCPUs, summing to 41 min.", "r²SCAN+rVV10 single point, 16 runs (spin-polarised): from 24 s (78 atoms, 4 k-points, cell with vacuum) to 9.4 min (234 atoms, 10 k-points, cell with vacuum) on 16 vCPUs, summing to 27 min.", "r²SCAN+rVV10 relaxation in a fixed cell, 6 runs (spin-polarised, cell with vacuum): from 1.7 min (78 atoms, 6 k-points, 12 steps) to 14 min (234 atoms, 8 k-points, 18 steps) on 16 vCPUs, summing to 28 min.", "r²SCAN+rVV10 single point with band energies, 4 runs (spin-polarised): from 18 s (78 atoms, 12 k-points, bands at 1 k-point) to 8.4 min (234 atoms, 10 k-points, bands at 14 k-points, cell with vacuum) on 16 vCPUs, summing to 19 min.", "HSE06 single point with band energies (78 atoms, 12 k-points, bands at 1 k-point, spin-polarised): 68 s on 32 vCPUs (AMD EPYC).", "HSE06 single point, 3 runs (spin-polarised, cell with vacuum): from 2.5 min (78 atoms, 4 k-points) to 7.6 min (156 atoms, 3 k-points) on 16 vCPUs (AMD EPYC), summing to 13 min.", "Together these used 35 vCPU-hours.", "These runs were for 5 cuts of its faces together."]}}